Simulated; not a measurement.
{"series": "recombinative desorption, as the cover of the other sites changes (reaction: Cl* + H* → HCl(g); crystal: Ge; face: (001)-2×1; a guest atom: with one Ga atom as the first atom's partner in its dimer; at neighbouring atoms of two dimers in one row (Ge–Cl and Ge–H))", "what_changes": "the cover of the other sites", "about": "These values are gathered from the members' own records, and the series may have further members that aren't given here. A pair of members is compared in the methods that have both. The methods disagree on it if two put it in opposite orders, each by more than any stated margin, and it's otherwise too close to tell if one is within that margin. Signs are counted likewise. A percentage is null where the mean size is within the margin. Agreement between methods doesn't show that they're right.", "quantities": [{"quantity": "the largest rise on the whole way from the reactants to the products, any desorption included, in eV", "methods_and_checks": ["Plane-wave PAW DFT on slabs in the DFT code, with no zero-point terms. A learned potential proposed the structures, r²SCAN+rVV10 converged them, and any other method is a single point on those. This sort of step missed our check against measurements. Against 6 measured barriers to the desorption of H₂ from Si, Ge and diamond, and of HCl and HBr from Ge, with zero-point terms added and the lowest of our mechanisms for each, r²SCAN+rVV10 was off by 0.33 eV on average (15% of their mean size), and too high in 4. On the same structures the error was 0.34 eV (15%) in HSE06-D3(BJ), 0.43 eV (19%) in rev-vdW-DF2, 0.49 eV (21%) in RPBE. Of 8 differences over 0.3 eV between those cases, r²SCAN+rVV10 had the right sign in 8, and was off by 0.63 eV (39%) on average. Most of the references rest on desorption peaks with an assumed prefactor, and are uncertain by about 15%. The largest misses, on diamond, are each for one mechanism. RPBE has no dispersion term, so can put a state that dispersion binds, as it does a large adsorbed molecule, far too high. The methods' agreement is therefore also counted without it."], "members": [{"member": "H", "note": "No saddle was found.", "r²SCAN+rVV10": 2.19, "HSE06-D3(BJ)": 2.17, "rev-vdW-DF2": 1.75, "RPBE": 1.48}, {"member": "none", "note": "Its own record lists a doubt. Its saddle is very loose, or another motion's.", "r²SCAN+rVV10": 1.89, "HSE06-D3(BJ)": 1.85, "rev-vdW-DF2": 1.55, "RPBE": 1.56}], "agreement": {"margin": 0.03, "all methods but RPBE": {"on_each_member's_sign": {"agree": 2, "disagree": 0}, "on_each_pair's_order": {"agree": 1, "disagree": 0}}, "all methods": {"on_each_member's_sign": {"agree": 2, "disagree": 0}, "on_each_pair's_order": {"agree": 0, "disagree": 1}}, "HSE06-D3(BJ) against r²SCAN+rVV10": {"on_each_member's_sign": {"agree": 2, "disagree": 0}, "on_each_pair's_order": {"agree": 1, "disagree": 0}, "mean_difference": -0.03, "mean_absolute_difference_as_percent_of_the_mean_size": 1.5, "mean_absolute_difference_in_changes_between_members_as_percent_of_their_mean_size": 6.7}, "rev-vdW-DF2 against r²SCAN+rVV10": {"on_each_member's_sign": {"agree": 2, "disagree": 0}, "on_each_pair's_order": {"agree": 1, "disagree": 0}, "mean_difference": -0.39, "mean_absolute_difference_as_percent_of_the_mean_size": 19.1, "mean_absolute_difference_in_changes_between_members_as_percent_of_their_mean_size": 33.3}, "RPBE against r²SCAN+rVV10": {"on_each_member's_sign": {"agree": 2, "disagree": 0}, "on_each_pair's_order": {"agree": 0, "disagree": 1}, "mean_difference": -0.52, "mean_absolute_difference_as_percent_of_the_mean_size": 25.5, "mean_absolute_difference_in_changes_between_members_as_percent_of_their_mean_size": 126.7}}}, {"quantity": "the reaction energy, in eV", "methods_and_checks": ["Plane-wave PAW DFT on slabs in the DFT code, with no zero-point terms. A learned potential proposed the structures, r²SCAN+rVV10 converged them, and any other method is a single point on those. This sort of step missed our check against measurements. Against 6 measured barriers to the desorption of H₂ from Si, Ge and diamond, and of HCl and HBr from Ge, with zero-point terms added and the lowest of our mechanisms for each, r²SCAN+rVV10 was off by 0.33 eV on average (15% of their mean size), and too high in 4. On the same structures the error was 0.34 eV (15%) in HSE06-D3(BJ), 0.43 eV (19%) in rev-vdW-DF2, 0.49 eV (21%) in RPBE. Of 8 differences over 0.3 eV between those cases, r²SCAN+rVV10 had the right sign in 8, and was off by 0.63 eV (39%) on average. Most of the references rest on desorption peaks with an assumed prefactor, and are uncertain by about 15%. The largest misses, on diamond, are each for one mechanism. RPBE has no dispersion term, so can put a state that dispersion binds, as it does a large adsorbed molecule, far too high. The methods' agreement is therefore also counted without it."], "members": [{"member": "H", "r²SCAN+rVV10": 2.19, "HSE06-D3(BJ)": 2.17, "rev-vdW-DF2": 1.75, "RPBE": 1.48}, {"member": "none", "note": "Its own record lists a doubt.", "r²SCAN+rVV10": 1.87, "HSE06-D3(BJ)": 1.85, "rev-vdW-DF2": 1.49, "RPBE": 1.22}], "agreement": {"margin": 0.03, "all methods but RPBE": {"on_each_member's_sign": {"agree": 2, "disagree": 0}, "on_each_pair's_order": {"agree": 1, "disagree": 0}}, "all methods": {"on_each_member's_sign": {"agree": 2, "disagree": 0}, "on_each_pair's_order": {"agree": 1, "disagree": 0}}, "HSE06-D3(BJ) against r²SCAN+rVV10": {"on_each_member's_sign": {"agree": 2, "disagree": 0}, "on_each_pair's_order": {"agree": 1, "disagree": 0}, "mean_difference": -0.02, "mean_absolute_difference_as_percent_of_the_mean_size": 1.0, "mean_absolute_difference_in_changes_between_members_as_percent_of_their_mean_size": 0.0}, "rev-vdW-DF2 against r²SCAN+rVV10": {"on_each_member's_sign": {"agree": 2, "disagree": 0}, "on_each_pair's_order": {"agree": 1, "disagree": 0}, "mean_difference": -0.41, "mean_absolute_difference_as_percent_of_the_mean_size": 20.2, "mean_absolute_difference_in_changes_between_members_as_percent_of_their_mean_size": 18.7}, "RPBE against r²SCAN+rVV10": {"on_each_member's_sign": {"agree": 2, "disagree": 0}, "on_each_pair's_order": {"agree": 1, "disagree": 0}, "mean_difference": -0.68, "mean_absolute_difference_as_percent_of_the_mean_size": 33.5, "mean_absolute_difference_in_changes_between_members_as_percent_of_their_mean_size": 18.7}}}]}